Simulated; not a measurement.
{"formula": "U2ClF6", "space_group": "C2/m", "property": "refractive index and optical absorption", "method": {"name": "r²SCAN+U by independent particles, moved to HSE06's gap, without excitons, local fields, phonons or spin–orbit coupling", "program": "dft"}, "notes": ["Coordinates of k are in the reciprocal axes of the conventional cell.", "The remaining notes are on the crystal's structure and ground state.", "The ground state's moments on uranium are the spins alone, without the orbital moments that spin–orbit coupling brings. The real moments on uranium, and their order, may be quite different, or they may vanish.", "An order of f orbitals can distort a crystal far more here than it really does.", "In our tests on UO₂, CeO₂ and CeF₃, the gap in r²SCAN+U was about 1 to 3 eV too narrow (against the measured gaps in Chen and Kaltsoyannis, J. Phys. Chem. C 126, 11426, 2022; Lukens et al., Chemical Science, 2023; and Itoh et al., Journal of Luminescence, 2009).", "r²SCAN+U can choose the wrong magnetic order, or give one to a crystal that really has none."], "caution": "Some of these results are doubtful; see the notes after them.", "values": {"refractive_index_at_589_nm": null, "onset_of_direct_absorption_at_1_per_μm_eV": null}, "structure": {"cell": {"a": 8.323, "b": 9.424, "c": 4.189, "beta": 118.75}, "sites": [["U", "4g", 0, 0.2912, 0], ["Cl", "2a", 0, 0, 0], ["F", "4i", 0.3355, 0, 0.8045], ["F", "8j", 0.1671, 0.2828, 0.6715]], "relaxed_in": "r²SCAN+U (U = 1 eV on uranium)", "starting_structure": "a calculated one from the Alexandria database"}, "ground_state": {"method": "r²SCAN+U", "program": "dft", "energy_above_hull_meV_per_atom": 28, "magnetic_order": "ferromagnetic", "kind_of_order_is_decided_in_this_method": false}, "notes_on_the_results": {"notes": ["The unshifted direct gap is under 0.15 eV. The dipoles grow as one over that gap, and a shift doesn't shrink them, so the absorption near the edge can be far too high. So none of the figures in these notes is given as a value.", "Optical spectrum by independent particles, in the DFT code with r²SCAN+U, without excitons, local fields, phonons or spin–orbit coupling. Every transition is moved up by 0.14 eV, which makes the least direct gap 0.26 eV, as in HSE06. The band gap in HSE06 is 0.20 eV, and without phonons nothing is absorbed between the two.", "The transition across r²SCAN+U's least direct gap, at a point near k = (0.26, 1, −0.33), is weak: its Kane energy 2|p|²/m is 0.09 eV, as a mean over polarisations. No transition at that point up to 3.0 eV higher has a mean Kane energy of 1 eV. But absorption is strong just above that gap, from transitions at other k-points, so this one doesn't describe the edge, which is given no Kane energy.", "Averaged over polarisations, absorption reaches 1 per μm (10⁴ cm⁻¹) at 0.26 eV, which is 0.05 eV above the band gap of 0.20 eV, and 10 per μm at 0.28 eV. At 589 nm (2.10 eV) it is 0.18 per μm.", "Some polarisation reaches 1 per μm at 0.26 eV, but from 1.69 to 2.35 eV none does, and only at 2.54 eV do they all. So no spread is given. The first polarisation lies along b and the last nearly perpendicular to the bc plane, 90° apart. In between, the strongest absorption falls back to 0.01 per μm, at 1.69 eV.", "Up to 7 eV, the mean ε₂, smoothed by 0.1 eV, has 5 peaks, of which the lowest in energy and the most prominent are 43 at 0.3 eV, 0.54 at 4.5 eV, 1.1 at 5.2 eV and 1.5 at 6.0 eV.", "With the ions held, the mean permittivity is 27.97 in the static limit, for a long-wave index of 5.29 and a birefringence of 7.059. At 589 nm the mean refractive index is 1.58 (1.18 along b, 1.73 at 8° from a and 1.76 nearly perpendicular to the ab plane), with a birefringence of 0.575. That photon's energy lies above the direct gap, so the index there is the real part of a complex one, and can change fast with the wavelength. The mean index rises by 0.1989 from 656 to 486 nm, for an Abbe number of 2.9, which doesn't count, since the crystal absorbs at or near those wavelengths.", "Sunlight (AM1.5G) offers 69.0 mA/cm² above the band gap of 0.20 eV, of which a film 500 nm thick on a mirror, with no reflection at its front, absorbs 39.4 by direct transitions. With only the radiative loss of a perfect absorber with that gap, the film's efficiency would be 0.6%.", "The shift exceeds the gap that it corrects, so the strength of the absorption near the edge is uncertain. In a magnet one shift for all transitions is crude, and those within an ion's own shell, which colour many such crystals, are missing. With uranium, spin–orbit coupling could lower the edge by anything from almost nothing to about 1.2 eV, and no value from this spectrum is corrected for that. If p, d or f levels of uranium form a band edge, spin–orbit coupling mixes them, which can brighten a weak or forbidden transition, though not one that parity forbids, and can shrink the spread between polarisations. r²SCAN+U misplaces the f levels of uranium, so the transitions from or to them are unreliable.", "The remaining notes are on the crystal's structure and ground state.", "The crystal's relaxation began in space group Immm with 9 atoms in the primitive cell, and didn't keep that symmetry.", "The magnetic order is undecided, since the lowest states are too close to rank with confidence."], "on_the_method": {"known_error": "Our tests don't cover a spectrum that fails its checks."}}, "run_times": {"this_property": ["HSE06 single point with band energies, 3 runs (9 atoms, 45 k-points, spin-polarised): from 2.5 min (bands at 9 k-points) to 10 min (bands at 13 k-points) on 16 vCPUs (Intel Xeon), summing to 18 min.", "PBEsol+U single point, 2 runs (9 atoms, 18 k-points, spin-polarised): 12 to 18 s each on 4 vCPUs (Intel Xeon).", "PBEsol+U search for the lowest filling of the orbitals (9 atoms, 18 k-points, spin-polarised, light settings): 74 s on 4 vCPUs (Intel Xeon).", "r²SCAN+U single point with independent-particle optics, 2 runs (9 atoms, 720 k-points, spin-polarised): 2.1 min (1 k-point for the optics, 36 empty bands) and 13 min (55 empty bands, k·p interpolation between the k-points) on 16 vCPUs (Intel Xeon).", "Together these used 8.8 vCPU-hours."]}}